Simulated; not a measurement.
{"formula": "Li2Sc(HPO4)(PO4)", "space_group": "P2_1", "property": "refractive index and optical absorption", "method": {"name": "r²SCAN by independent particles, moved to HSE06's gap, without excitons, local fields, phonons or spin–orbit coupling", "program": "dft", "known_error": "In our tests on 54 crystals with direct gaps over 1.2 eV, it missed the refractive index measured below the gap by 3% on average, while Abbe numbers were about a quarter too high, and absorption near the edge was often only half the measured."}, "notes": ["The onsets share the error of HSE06's gap. In our tests on 19 crystals other than halides to which it gave over 6 eV, HSE06 missed the measured gap, mostly an edge of absorption, by 0.65 eV on average, and was usually too narrow.", "Coordinates of k are in the reciprocal axes of the conventional cell.", "The remaining notes are on the crystal's structure and ground state.", "The gap in r²SCAN is typically 20 to 30% too narrow, by our tests."], "structure": {"cell": {"a": 4.855, "b": 8.186, "c": 7.674, "beta": 104.04}, "sites": [["Li", "2a", 0.1281, 0, 0.0918], ["Li", "2a", 0.3549, 0.7334, 0.4133], ["Sc", "2a", 0.2468, 0.3673, 0.2539], ["H", "2a", 0.2802, 0.3485, 0.762], ["P", "2a", 0.1145, 0.0173, 0.4758], ["P", "2a", 0.3894, 0.7108, 0.0182], ["O", "2a", 0.0021, 0.4262, 0.7013], ["O", "2a", 0.1102, 0.5434, 0.4158], ["O", "2a", 0.1531, 0.8245, 0.9187], ["O", "2a", 0.2369, 0.1826, 0.4352], ["O", "2a", 0.2639, 0.5497, 0.0632], ["O", "2a", 0.3555, 0.9113, 0.5887], ["O", "2a", 0.3843, 0.1875, 0.0867], ["O", "2a", 0.4816, 0.2961, 0.7953]], "relaxed_in": "r²SCAN", "starting_structure": "a calculated one from the Materials Project"}, "values": {"refractive_index_at_long_wavelengths": 1.63, "electronic_permittivity": 2.66, "refractive_index_at_589_nm": 1.65, "refractive_index_at_589_nm_by_polarisation": {"at 28° from c": 1.64, "along b": 1.64, "at 42° from a": 1.66}, "birefringence_at_long_wavelengths": 0.02, "birefringence_at_589_nm": 0.021, "abbe_number": 66, "onset_of_direct_absorption_at_1_per_μm_eV": 7.05, "onset_above_band_gap_eV": 0.09, "onset_of_direct_absorption_at_10_per_μm_eV": 7.21, "direct_absorption_at_589_nm_per_μm": 0, "efficiency_of_an_ideal_solar_cell_0.5_μm_thick_by_direct_absorption_percent": 0.0}, "ground_state": {"method": "r²SCAN", "program": "dft", "energy_above_hull_meV_per_atom": 0, "magnetic_order": "none"}, "notes_on_the_results": {"notes": ["Every transition is moved up by 1.50 eV, which makes the least direct gap 7.01 eV, as in HSE06. The band gap in HSE06 is 6.96 eV, and without phonons nothing is absorbed between the two.", "The transition across r²SCAN's least direct gap, at the zone-boundary point k = (0.5, 0, −0.5), is weak: its Kane energy 2|p|²/m is 0.05 eV, as a mean over polarisations. The first transition at that point whose mean Kane energy is 1 eV or more lies 1.93 eV higher.", "The polarisations' onsets lie close together: their spread, from where one reaches 1 per μm to where all do, is 0.04 eV.", "Up to 14 eV, the mean ε₂, smoothed by 0.1 eV, has 5 peaks, of which the lowest in energy and the most prominent are 2.3 at 7.6 eV, 1.9 at 9.5 eV, 2.8 at 11.8 eV and 2.8 at 12.7 eV."]}, "run_times": {"this_property": ["HSE06 single point with band energies (28 atoms, 20 k-points, bands at 8 k-points): 35 s on 16 vCPUs (AMD EPYC).", "r²SCAN single point with independent-particle optics (28 atoms, 60 k-points, 161 bands, k·p interpolation between the k-points): 2.0 min on 4 vCPUs (Intel Xeon).", "r²SCAN single point with independent-particle optics (28 atoms, 60 k-points, 1 k-point for the optics, 61 empty bands): 46 s on 4 vCPUs (Intel Xeon).", "Together these used 21 vCPU-minutes."]}}